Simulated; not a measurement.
{"formula": "Mn5Si", "space_group": "C2/m", "property": "magnetic moments under pressure", "method": {"name": "r²SCAN, from cells of slightly less and more volume with the shape and atoms relaxed, at 0 K", "program": "dft", "known_error": "In our tests of r²SCAN on three strongly magnetic metals, the net moment's fall with pressure was within 12% of the measured one in two of them, but three times too small in YFe₂, and in 29 crystals whose d ln m/d ln V was 1 or more, another meta-GGA found no magnetic order in half, and typically differed by a factor of two in the rest."}, "notes": ["r²SCAN can give V, Cr or Mn moments that are too large, or that the real metal lacks, and may then make it far too soft. In one test, on ten metals in which a third or more of the atoms were of those elements and had at least 1 μB, three bulk moduli were 24 to 43% below the measured ones, and the rest within 18%.", "The remaining notes are on the crystal's structure and ground state.", "r²SCAN can give a metal moments that are too large, or that the real one lacks, and can choose the wrong order.", "r²SCAN's large moments on Mn made several metals' volumes over 5% too large in our tests."], "caution": "The crystal's structure or ground state is in some doubt; see the notes after the results.", "structure": {"cell": {"a": 8.065, "b": 3.712, "c": 5.218, "beta": 105.76}, "sites": [["Mn", "2a", 0, 0, 0], ["Mn", "4i", 0.3364, 0, 0.173], ["Mn", "4i", 0.3321, 0, 0.6642], ["Si", "2c", 0, 0, 0.5]], "relaxed_in": "r²SCAN", "starting_structure": "a calculated one from the Alexandria database"}, "values": {"log_moment_slope_with_log_volume": 1.23, "hydrostatic_bulk_modulus_GPa": 112}, "ground_state": {"method": "r²SCAN", "program": "dft", "energy_above_hull_meV_per_atom": 59, "magnetic_order": "ferrimagnetic"}, "notes_on_the_results": {"notes": ["With 2% less and more volume (steps of 0.02 in ln V), and the shape and atoms relaxed, in the same magnetic order, the pressure changes by +2.36 and −2.13 GPa, which is a bulk modulus of 112 GPa. Each 1% of volume changes a by 0.41%, b by 0.28% and c by 0.37%, and the angles too.", "The integral of the spin density's size, which is 2.57 μB per atom, changes by −2.49% when squeezed and by +2.43% when stretched, so d ln m/d ln V is 1.23. The net moment changes by −0.060 and +0.059 μB per formula unit.", "The remaining notes are on the crystal's structure and ground state.", "The crystal's relaxation moved far from the starting structure.", "Another structure of this formula, one from Alexandria in space group Amm2, lies 14 meV per atom below the crystal."]}, "run_times": {"this_property": ["r²SCAN relaxation in a fixed cell, 7 runs (6 atoms, 1,280 k-points, spin-polarised): from 12 s (1 step) to 34 s (3 steps) on 16 vCPUs, summing to 2.9 min."]}}